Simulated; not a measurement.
{"formula": "Rb3NaCe2Se6", "space_group": "C2/m", "property": "Bader charges", "method": {"name": "r²SCAN+rVV10, with Bader's analysis of the density", "program": "our DFT code", "known_error": "In our tests on over 100 crystals, our DFT code's and VASP's mean charges of an element differed by 0.01 e in the median, and by about 0.3 e at most, in perchlorates, where our DFT code's match a calculation with all the electrons."}, "notes": ["A Bader charge is not an oxidation state: in a salt it's usually smaller, and in an alloy it also counts how the atoms share the space.", "Our own script averages the atoms' charges, and gives any maximum of the density on a bond between two like atoms of a non-metal or metalloid to those atoms.", "The remaining notes are on the crystal's structure and ground state.", "r²SCAN leaves the 4f electron of trivalent Ce at the Fermi level, which can make an insulator a metal. A partly filled 4f shell has several states in r²SCAN, and a calculation can end in one that is up to 0.1 eV per atom above the lowest.", "The gap in r²SCAN+rVV10 is typically 20 to 30% too narrow, by our tests."], "caution": "The crystal's structure or ground state is in some doubt; see the notes after the results.", "structure": {"cell": {"a": 7.465, "b": 12.918, "c": 8.202, "beta": 107.47}, "sites": [["Rb", "2a", 0, 0, 0], ["Rb", "4g", 0, 0.343, 0], ["Na", "2d", 0, 0.5, 0.5], ["Ce", "4h", 0, 0.1675, 0.5], ["Se", "4i", 0.2114, 0, 0.6949], ["Se", "8j", 0.2448, 0.322, 0.7006]], "relaxed_in": "r²SCAN+rVV10", "starting_structure": "a calculated one from the Alexandria database"}, "values": {"mean_charges_e": {"Rb": 0.79, "Na": 0.86, "Ce": 1.87, "Se": -1.16}, "mean_basin_volumes_Å3": {"Rb": 28.7, "Na": 10.0, "Ce": 19.8, "Se": 40.2}}, "ground_state": {"method": "r²SCAN+rVV10", "program": "our DFT code", "energy_above_hull_meV_per_atom": 0, "magnetic_order": "none"}, "notes_on_the_results": {"notes": ["The remaining notes are on the crystal's structure and ground state.", "Its Ce comes out tetravalent, with no moment, which is doubtful in a compound without N, O, F or Cl: in our tests Ce was trivalent in all 30 such compounds that had a gap and a measured structure, though most of their formulas ask for that. So the real crystal, if it exists, may have moments on Ce, and then a narrower gap or none, whatever the method's usual error."]}, "run_times": {"this_property": ["Our DFT code, r²SCAN+rVV10 single point with Bader charges (12 atoms, 5×5×5 k-mesh): 44 s on 16 vCPUs (Intel Xeon)."]}}